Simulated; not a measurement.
{"material": "amorphous Y₀.₇Zr₀.₃O₁.₄₁N₀.₁₆ on Si", "family": "amorphous insulators on silicon, germanium and other cubic channels", "design": {"channel": "Si", "host": "Y", "guest": "Zr", "share": 0.3, "nitrogen": 0.1}, "what": "one cell of amorphous Y₀.₇Zr₀.₃O₁.₄₁N₀.₁₆", "formula": "Y28Zr12N6O57", "method": "Quenched from the melt with the learned potential PET-MAD, which also gave the vibrations, and relaxed with its cell in r²SCAN (our DFT code). The gap with vibrations is from one snapshot, so its difference from the gap at rest is noisy. A gap is at Γ. It passes over one filled level for every 20 anions, and up to as many empty ones that are spread over fewer than ten atoms. The optical permittivity is from r²SCAN in VASP.", "check_against_measurements": {"summary": "This method failed its check, against internal photoemission from one group on 12 channels and photoemission from seven groups on silicon. Between channels, a change in the insulator's conduction edge over the channel's valence edge was 0.68 eV off (root mean square), where 0.5 was allowed and predicting no change gives 0.70. A change of insulator was 0.69 eV off for electrons, against 0.64, and 0.87 for holes, against 0.92. Without silica, both were about twice as far off as predicting no change. Against internal photoemission, the conduction edges of insulators other than silica lay 0.5 eV too low on silicon, on average, and 0.5 eV too high on germanium. Barriers for holes were 0.7 eV too high on average, and Al₂O₃'s and HfO₂'s on silicon 0.9 to 2.3 eV too high. Nine of the alloy channels weren't compared, SiGe among them. The channel's gap, which the barrier for electrons subtracts, is unchecked, as are the density, the permittivity and the bonds.", "properties": {}}, "caveats": ["By our own rule, a cell is partly crystallised if its cations' strongest Bragg peak is over half a perfect crystal's. Glassy ones have 0.15 to 0.4 of it, and some lie between.", "The hybrid's gaps of these glasses can miss those of real films by about 2 eV either way. Silica's is 9.9 eV against a measured 8.9 (Afanas'ev and Stesmans, 2000)."], "quench_ps": 13.8, "partly_crystallised": false, "density_g_cm3": 5.089, "optical_permittivity_zz": 4.261, "gap_ev": {"r2scan": 3.384, "hse06": 4.21, "dielectric_dependent_pbe0": 4.827, "dielectric_dependent_pbe0_with_vibrations": 4.576}, "cations": {"Y": {"anions_around": 6.286, "median_bond_angstrom": 2.309}, "Zr": {"anions_around": 6.167, "median_bond_angstrom": 2.115}}, "largest_force_left_ev_angstrom": 0.045, "structure_from_learned_potential": {"lattice_angstrom": [[11.479, 0.0, 0.0], [0.0, 11.479, 0.0], [0.0, 0.0, 11.479]], "sites_fractional": [["O", 0.4766, 0.1129, 0.2398], ["Y", 0.146, 0.1616, 0.553], ["Y", 0.7399, 0.8127, 0.734], ["O", 0.187, 0.7376, 0.8891], ["Y", 0.385, 0.1632, 0.0548], ["O", 0.0805, 0.5612, 0.6718], ["O", 0.7908, 0.8293, 0.3108], ["Y", 0.6484, 0.0664, 0.5724], ["O", 0.468, 0.5342, 0.188], ["O", 0.5461, 0.8508, 0.8376], ["Y", 0.4803, 0.9228, 0.2184], ["O", 0.9288, 0.088, 0.9182], ["O", 0.579, 0.3873, 0.867], ["O", 0.7297, 0.1681, 0.1082], ["Zr", 0.0302, 0.0615, 0.069], ["Y", 0.1772, 0.9557, 0.3264], ["O", 0.5637, 0.6137, 0.9311], ["N", 0.9996, 0.8519, 0.7482], ["Y", 0.6458, 0.2108, 0.2772], ["O", 0.3261, 0.0222, 0.8453], ["O", 0.3483, 0.2863, 0.9114], ["Y", 0.5318, 0.5971, 0.7326], ["O", 0.5914, 0.7468, 0.6223], ["Zr", 0.1766, 0.8971, 0.7805], ["O", 0.9842, 0.2577, 0.0723], ["O", 0.0585, 0.3141, 0.4716], ["O", 0.2082, 0.696, 0.2339], ["O", 0.5449, 0.1804, 0.7113], ["O", 0.3132, 0.4324, 0.4011], ["O", 0.0438, 0.8553, 0.4174], ["Y", 0.2322, 0.8001, 0.0715], ["Zr", 0.5751, 0.7793, 0.9928], ["Zr", 0.6542, 0.2952, 0.0033], ["N", 0.0802, 0.4675, 0.1884], ["O", 0.7699, 0.9142, 0.5562], ["O", 0.2883, 0.3033, 0.1795], ["O", 0.8653, 0.979, 0.0994], ["Zr", 0.9003, 0.5458, 0.7131], ["O", 0.7274, 0.9975, 0.7921], ["Y", 0.3609, 0.2398, 0.3433], ["Zr", 0.1541, 0.3479, 0.071], ["O", 0.6894, 0.6829, 0.1125], ["O", 0.5292, 0.3062, 0.3945], ["O", 0.1782, 0.1607, 0.0226], ["O", 0.5117, 0.308, 0.0993], ["Y", 0.4404, 0.4678, 0.9911], ["Y", 0.9208, 0.048, 0.7143], ["O", 0.505, 0.8421, 0.3896], ["Zr", 0.9308, 0.2774, 0.8933], ["Y", 0.8913, 0.9734, 0.3874], ["Y", 0.8467, 0.5355, 0.4407], ["O", 0.229, 0.8219, 0.6311], ["Y", 0.6534, 0.5354, 0.2159], ["Zr", 0.0346, 0.6319, 0.2447], ["N", 0.2477, 0.2996, 0.6529], ["Y", 0.8782, 0.252, 0.4904], ["O", 0.0428, 0.5942, 0.4267], ["O", 0.9991, 0.2277, 0.7462], ["Y", 0.4206, 0.3317, 0.7358], ["Zr", 0.8174, 0.8116, 0.1352], ["O", 0.863, 0.5707, 0.2548], ["N", 0.9864, 0.7496, 0.1095], ["O", 0.2906, 0.9531, 0.1766], ["O", 0.49, 0.9692, 0.6301], ["Y", 0.2882, 0.5197, 0.2315], ["Y", 0.0511, 0.7447, 0.5672], ["O", 0.7353, 0.6097, 0.7621], ["O", 0.6575, 0.584, 0.4056], ["Y", 0.4137, 0.8079, 0.5597], ["O", 0.4266, 0.792, 0.078], ["Y", 0.4942, 0.486, 0.4644], ["Y", 0.1707, 0.4475, 0.5341], ["Zr", 0.7431, 0.0392, 0.9745], ["Y", 0.7664, 0.5776, 0.9487], ["Y", 0.1923, 0.2015, 0.8228], ["Y", 0.1824, 0.5482, 0.8477], ["O", 0.5546, 0.0969, 0.9568], ["O", 0.4039, 0.6178, 0.5687], ["O", 0.0983, 0.3707, 0.9005], ["O", 0.7811, 0.1812, 0.6344], ["Y", 0.7002, 0.3268, 0.7218], ["O", 0.8415, 0.4188, 0.8316], ["O", 0.7433, 0.1095, 0.4011], ["Y", 0.8981, 0.3842, 0.1901], ["O", 0.6415, 0.9164, 0.0952], ["N", 0.7466, 0.4279, 0.0784], ["O", 0.261, 0.0943, 0.4197], ["O", 0.5576, 0.433, 0.6333], ["Y", 0.6744, 0.7737, 0.4516], ["O", 0.1319, 0.0527, 0.7139], ["O", 0.8656, 0.6703, 0.5817], ["O", 0.7953, 0.3534, 0.3455], ["O", 0.1032, 0.9268, 0.9761], ["Zr", 0.9778, 0.7788, 0.9211], ["O", 0.9629, 0.6077, 0.877], ["O", 0.9714, 0.084, 0.5229], ["Zr", 0.4947, 0.0238, 0.8002], ["O", 0.3679, 0.5156, 0.8078], ["O", 0.8421, 0.4206, 0.5953], ["O", 0.0349, 0.0436, 0.2477], ["O", 0.2558, 0.5026, 0.031], ["O", 0.7576, 0.2145, 0.8808], ["N", 0.7962, 0.795, 0.937]]}, "structure_after_r2scan": {"lattice_angstrom": [[11.244, -0.115, -0.345], [-0.115, 11.448, 0.008], [-0.345, 0.008, 11.621]], "sites_fractional": [["O", 0.4734, 0.1096, 0.2381], ["Y", 0.1377, 0.174, 0.5443], ["Y", 0.7151, 0.8215, 0.7457], ["O", 0.1894, 0.7452, 0.8889], ["Y", 0.3874, 0.1605, 0.0525], ["O", 0.0716, 0.5653, 0.6691], ["O", 0.794, 0.8307, 0.3123], ["Y", 0.6263, 0.0611, 0.5489], ["O", 0.4772, 0.5294, 0.1844], ["O", 0.5328, 0.8306, 0.836], ["Y", 0.4902, 0.9186, 0.2221], ["O", 0.9215, 0.081, 0.9274], ["O", 0.5774, 0.3865, 0.8674], ["O", 0.7431, 0.1733, 0.1138], ["Zr", 0.0388, 0.0626, 0.0698], ["Y", 0.1898, 0.9568, 0.3325], ["O", 0.5675, 0.6074, 0.9336], ["N", 0.9947, 0.8538, 0.7467], ["Y", 0.6407, 0.2164, 0.2685], ["O", 0.3273, 0.0202, 0.8446], ["O", 0.3473, 0.2906, 0.9142], ["Y", 0.5248, 0.596, 0.74], ["O", 0.585, 0.7298, 0.6137], ["Zr", 0.1855, 0.9015, 0.7789], ["O", 0.9906, 0.2573, 0.0698], ["O", 0.038, 0.3369, 0.4705], ["O", 0.2218, 0.6923, 0.2426], ["O", 0.531, 0.1777, 0.7079], ["O", 0.3175, 0.4222, 0.3982], ["O", 0.0448, 0.8712, 0.416], ["Y", 0.2308, 0.7946, 0.0775], ["Zr", 0.572, 0.773, 0.9966], ["Zr", 0.6583, 0.2948, 0.0014], ["N", 0.0885, 0.4651, 0.1862], ["O", 0.7582, 0.9204, 0.5818], ["O", 0.2983, 0.3071, 0.1727], ["O", 0.8744, 0.9802, 0.1252], ["Zr", 0.8899, 0.5519, 0.7114], ["O", 0.6976, 0.9991, 0.8131], ["Y", 0.3615, 0.2391, 0.3413], ["Zr", 0.1582, 0.3511, 0.0647], ["O", 0.696, 0.679, 0.1128], ["O", 0.5359, 0.2965, 0.4065], ["O", 0.1817, 0.1618, 0.0151], ["O", 0.5248, 0.3058, 0.1058], ["Y", 0.4402, 0.4654, 0.9931], ["Y", 0.9142, 0.0396, 0.6955], ["O", 0.5151, 0.8517, 0.3985], ["Zr", 0.9272, 0.2745, 0.8925], ["Y", 0.8979, 0.9921, 0.3504], ["Y", 0.8677, 0.5248, 0.4401], ["O", 0.2312, 0.8222, 0.6353], ["Y", 0.6674, 0.5288, 0.2172], ["Zr", 0.0454, 0.6284, 0.2444], ["N", 0.2354, 0.3072, 0.6547], ["Y", 0.8588, 0.2531, 0.4922], ["O", 0.0573, 0.6048, 0.4281], ["O", 0.9847, 0.2187, 0.7483], ["Y", 0.4136, 0.3319, 0.74], ["Zr", 0.8276, 0.807, 0.138], ["O", 0.8734, 0.5635, 0.2579], ["N", 0.9973, 0.7484, 0.1122], ["O", 0.2934, 0.9461, 0.1827], ["O", 0.4911, 0.9568, 0.6343], ["Y", 0.2986, 0.5178, 0.2318], ["Y", 0.0474, 0.7529, 0.5633], ["O", 0.7339, 0.6195, 0.7645], ["O", 0.6666, 0.5794, 0.4032], ["Y", 0.4132, 0.7971, 0.5529], ["O", 0.4288, 0.7864, 0.084], ["Y", 0.5036, 0.4826, 0.4681], ["Y", 0.183, 0.4652, 0.5357], ["Zr", 0.7437, 0.0384, 0.9873], ["Y", 0.7742, 0.5771, 0.9501], ["Y", 0.1839, 0.2037, 0.8171], ["Y", 0.1756, 0.5545, 0.8468], ["O", 0.5535, 0.1013, 0.9624], ["O", 0.3796, 0.6034, 0.5568], ["O", 0.0953, 0.3716, 0.8952], ["O", 0.7619, 0.1721, 0.6275], ["Y", 0.6927, 0.319, 0.7201], ["O", 0.8411, 0.4198, 0.8277], ["O", 0.7356, 0.1029, 0.3894], ["Y", 0.9068, 0.3707, 0.1938], ["O", 0.6437, 0.9151, 0.0946], ["N", 0.7595, 0.4268, 0.0745], ["O", 0.2636, 0.1031, 0.4286], ["O", 0.549, 0.4333, 0.6407], ["Y", 0.6954, 0.7672, 0.4622], ["O", 0.128, 0.0542, 0.7012], ["O", 0.8605, 0.6701, 0.5664], ["O", 0.7861, 0.3529, 0.3366], ["O", 0.1052, 0.9279, 0.98], ["Zr", 0.9797, 0.7886, 0.9157], ["O", 0.965, 0.6139, 0.8748], ["O", 0.9596, 0.0915, 0.5119], ["Zr", 0.5034, 0.0243, 0.7988], ["O", 0.361, 0.517, 0.8086], ["O", 0.8249, 0.4207, 0.5968], ["O", 0.0571, 0.0608, 0.2491], ["O", 0.2565, 0.5102, 0.0297], ["O", 0.7526, 0.2143, 0.8808], ["N", 0.7982, 0.8022, 0.9436]]}, "run_times": ["r²SCAN and HSE06 on the channel's crystal in our DFT code (8 atoms): 26 s on 16 vCPUs (Intel Xeon).", "melt, quench and vibrations of the glass with PET-MAD, 6 runs (103 atoms): 880 to 2,681 s each on 4 vCPUs (AMD EPYC, Intel Xeon).", "r²SCAN relaxation of the glass in our DFT code, 6 runs (103 atoms): 172 to 468 s each on 16 vCPUs (AMD EPYC, Intel Xeon).", "levels of the glass in our DFT code, once with HSE06 and twice with dielectric-dependent PBE0, 6 runs (103 atoms): 331 to 553 s each on 16 vCPUs (AMD EPYC, Intel Xeon).", "melt and quench of the insulator on the channel with PET-MAD, 10 runs (214 atoms): 528 to 1,082 s each on 16 vCPUs (AMD EPYC, Intel Xeon).", "r²SCAN relaxation of the stack in our DFT code, 10 runs (214 atoms): 134 to 259 s each on 16 vCPUs (AMD EPYC, Intel Xeon)."]}